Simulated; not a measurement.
{"formula": "AgAsO3", "space_group": "C2/c", "property": "relaxed structure and formation energy", "method": {"name": "r²SCAN", "program": "dft", "known_error": "On oxides and halides in our tests, it missed measured formation enthalpies by 0.07 eV per atom and volumes by 1% on average. Its competing phases and elements may have used any of our builds. Put on one zero, their energies agreed within 0.13 meV per atom in nine of ten, but about one magnetic run in fifty ended in another state."}, "notes": ["A learned potential took the relaxation's first steps, and DFT finished it. No distortion of lower symmetry was looked for, except any that an order of spins or orbitals brings, so the crystal may be unstable against one.", "The hull is built from a list of measured and predicted phases of these elements, in the same method. Most of those were relaxed by a learned potential and then loosely by DFT, which in a few left the potential's cell as it was.", "In our tests the cohesive energies of 22 transition metals missed by 0.4 eV per atom on average, and a compound carries its elements' errors in proportion.", "A label such as Ag1 counts that element's sites, in the structure's order.", "The formation energy is relative to fcc Ag, black As (not its usual form) and O₂ molecules.", "The relaxed crystal is itself among the listed phases, one from the Materials Project.", "r²SCAN puts Cu's and Ag's filled d levels too high, so such a compound's gap is typically 0.8 to 1.5 eV too narrow, and can close."], "structure": {"cell": {"a": 10.897, "b": 10.509, "c": 5.085, "beta": 100.75}, "sites": [["Ag", "4e", 0, 0.1014, 0.25], ["Ag", "4e", 0, 0.7263, 0.25], ["As", "8f", 0.212, 0.4113, 0.2586], ["O", "8f", 0.1339, 0.0855, 0.6839], ["O", "8f", 0.135, 0.2807, 0.1542], ["O", "8f", 0.1529, 0.4601, 0.5439]], "relaxed_in": "r²SCAN", "before_relaxation": {"source": "a calculated one from the Alexandria database", "space_group": "C2/c", "cell": {"a": 11.29, "b": 10.92, "c": 5.242, "beta": 104.94}, "sites": [["Ag", "4e", 0, 0.1046, 0.25], ["Ag", "4e", 0, 0.726, 0.25], ["As", "8f", 0.2145, 0.4133, 0.256], ["O", "8f", 0.1308, 0.0857, 0.6686], ["O", "8f", 0.1363, 0.2844, 0.1477], ["O", "8f", 0.1561, 0.4619, 0.5295]]}}, "values": {"formation_energy_eV_per_atom": -0.948, "energy_above_hull_meV_per_atom": 39, "cohesive_energy_eV_per_atom": 3.8, "band_gap_eV": 1.09, "gap_is_direct": false, "least_direct_gap_eV": 1.25, "density_g_per_cm3": 5.36, "volume_Å3_per_atom": 14.3, "magnetic_order": "none", "dimensions_of_bonding": 3, "is_polar": false, "nearest_neighbours_Å": {"As–O": 1.64, "Ag–O": 2.29}, "neighbours": {"Ag1": "6 O (2 at 2.41, 2 at 2.49 and 2 at 2.51 Å) and 2 Ag at 3.12 Å [AgO₆ octahedron, angles 77 to 101°]", "Ag2": "6 O (2 at 2.29, 2 at 2.52 and 2 at 2.89 Å) and 2 Ag at 3.12 Å [AgO₆ octahedron, uneven bonds, angles 76 to 101°; 2 more O at 3.45 Å]", "As": "4 O at 1.64 to 1.78 Å [AsO₄ tetrahedron, angles 98 to 121°]", "O1": "1 As at 1.65 Å and 3 Ag (1 at 2.41, 1 at 2.51 and 1 at 2.52 Å)", "O2": "1 As at 1.64 Å and 2 Ag at 2.29 and 2.49 Å", "O3": "2 As at 1.77 and 1.78 Å (125° apart) and 1 Ag at 2.89 Å"}, "lowest_mixture_of_other_formulas": [{"formula": "Ag3AsO4", "space_group": "C2/c", "share_of_atoms": 0.533, "formation_energy_eV_per_atom": -0.757, "structure_is_by_analogy": true}, {"formula": "As2O5", "space_group": "P2_12_12_1", "share_of_atoms": 0.467, "formation_energy_eV_per_atom": -1.209, "structure_is_from": "the Materials Project"}], "energy_above_that_mixture_meV_per_atom": 20}, "measured": ["Measured on AgAsO3 (Pca21): volume 13.57 Å³/atom (diffraction)."], "notes_on_the_results": {"notes": ["Through its 6 O, Ag1 shares edges with 5 Ag, and corners with 6 As. Through its 6 O, Ag2 shares edges with 3 Ag, and corners with 8 As. Through its 4 O, As shares corners with 7 Ag and 2 As (As–O–As 125°).", "The crystal lies 39 meV per atom above another structure of this formula, one from the Materials Project in space group R-3. That structure has a formation energy of −0.987 eV per atom and 11.9 Å³ per atom, and is listed with 10 atoms in its primitive cell. On its own mesh of k-points, that structure's gap is 1.0 eV in r²SCAN.", "No lower state came from starting with parallel or opposed spins.", "The band gap is indirect, from a point near k = (0.92, 0, −0.31) to Γ. The least direct gap lies at Γ. Here k is in the reciprocal axes of the conventional cell."]}, "run_times": {"relaxation_and_ground_state": ["The learned potential PET-MAD, first guess at the structure, which DFT may not use (20 atoms): 18 s on 4 vCPUs (AMD EPYC).", "r²SCAN single point, 3 runs (20 atoms): from 10 s (24 k-points, light settings) to 22 s (36 k-points, spin-polarised) on 4 vCPUs (AMD EPYC), summing to 53 s.", "r²SCAN single point (20 atoms, 144 k-points): 11 s on 16 vCPUs (AMD EPYC).", "r²SCAN relaxation (20 atoms, 36 k-points, 8 steps): 15 s on 16 vCPUs (AMD EPYC).", "r²SCAN single point with band energies, 2 runs (20 atoms, 36 k-points): 10 s (bands at 49 k-points) and 14 s (bands at 91 k-points) on 16 vCPUs (AMD EPYC).", "r²SCAN single point with band energies (20 atoms, 36 k-points, bands at 17 k-points): 16 s on 4 vCPUs (AMD EPYC).", "Together these used 19 vCPU-minutes."]}}